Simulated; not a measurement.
{"formula": "SrHfV2O8", "space_group": "C2/m", "property": "refractive index and optical absorption", "method": {"name": "r²SCAN by independent particles, moved to HSE06's gap, without excitons, local fields, phonons or spin–orbit coupling", "program": "dft", "known_error": "In our tests on 54 crystals with direct gaps over 1.2 eV, it missed the refractive index measured below the gap by 3% on average, while Abbe numbers were about a quarter too high, and absorption near the edge was often only half the measured."}, "notes": ["The onsets share the error of HSE06's gap. In our tests on 35 oxides of early transition metals to which it gave over 4 eV, HSE06's gap was always wider than the measured one, mostly an edge of absorption, by 1.0 eV on average.", "Coordinates of k are in the reciprocal axes of the conventional cell.", "The remaining notes are on the crystal's structure and ground state.", "In our tests on thirteen oxides of pentavalent V, the gap in r²SCAN was from 13% narrower than the measured one to 30% wider, and more often wider."], "structure": {"cell": {"a": 8.736, "b": 5.731, "c": 7.344, "beta": 91.18}, "sites": [["Sr", "2a", 0, 0, 0], ["Hf", "2c", 0, 0, 0.5], ["V", "4i", 0.366, 0, 0.7265], ["O", "4i", 0.2307, 0, 0.5578], ["O", "4i", 0.2875, 0, 0.9281], ["O", "8j", 0.025, 0.2449, 0.293]], "relaxed_in": "r²SCAN", "starting_structure": "a calculated one, made by putting other elements into a structure from the Materials Project or the Crystallography Open Database and relaxing it with the learned potential PET-OMat"}, "values": {"refractive_index_at_long_wavelengths": 1.94, "electronic_permittivity": 3.75, "refractive_index_at_589_nm": 1.98, "refractive_index_at_589_nm_by_polarisation": {"nearly perpendicular to the bc plane": 1.96, "along b": 1.97, "at 5° from c": 2.03}, "birefringence_at_long_wavelengths": 0.063, "birefringence_at_589_nm": 0.064, "abbe_number": 27, "onset_of_direct_absorption_at_1_per_μm_eV": 4.75, "onset_above_band_gap_eV": 0.14, "onset_of_direct_absorption_at_10_per_μm_eV": 5.26, "direct_absorption_at_589_nm_per_μm": 0, "efficiency_of_an_ideal_solar_cell_0.5_μm_thick_by_direct_absorption_percent": 0.0}, "ground_state": {"method": "r²SCAN", "program": "dft", "energy_above_hull_meV_per_atom": 1, "magnetic_order": "none"}, "notes_on_the_results": {"notes": ["Every transition is moved up by 1.15 eV, which makes the least direct gap 4.72 eV, as in HSE06. The band gap in HSE06 is 4.61 eV, and without phonons nothing is absorbed between the two.", "The transition across r²SCAN's least direct gap, at a point near k = (0.04, 0, −0.34), is weak: its Kane energy 2|p|²/m is 0.04 eV, as a mean over polarisations. The first transition at that point whose mean Kane energy is 1 eV or more lies 1.97 eV higher.", "Some polarisation reaches 1 per μm at 4.72 eV, and at 5.16 eV all of them do, a spread of 0.45 eV. The first polarisation lies along b and the last at 34° from a, 90° apart.", "Up to 12 eV, the mean ε₂, smoothed, has peaks of 5.3 at 5.9 eV, 5.0 at 7.6 eV, 4.9 at 8.8 eV and 2.5 at 11.0 eV."]}, "run_times": {"this_property": ["HSE06 single point with band energies (12 atoms, 36 k-points, bands at 5 k-points): 18 s on 16 vCPUs (AMD EPYC).", "r²SCAN single point with independent-particle optics, 2 runs (12 atoms, 96 k-points): 17 s (1 k-point for the optics, 43 empty bands) and 2.8 min (59 empty bands) on 4 vCPUs (AMD EPYC).", "Together these used 17 vCPU-minutes."]}}